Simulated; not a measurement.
{"formula": "MoCoGa", "space_group": "I4mm", "property": "magnetic moments under pressure", "method": {"name": "r²SCAN, from cells of slightly less and more volume with the shape and atoms relaxed, at 0 K", "program": "dft", "known_error": "In our tests of r²SCAN on three strongly magnetic metals, the net moment's fall with pressure was within 12% of the measured one in two of them, but three times too small in YFe₂, and in 29 crystals whose d ln m/d ln V was 1 or more, another meta-GGA found no magnetic order in half, and typically differed by a factor of two in the rest."}, "notes": ["The remaining notes are on the crystal's structure and ground state.", "r²SCAN puts the magnetic metals Cr, Fe and Co too low in energy beside many of their compounds, so one that has been made can seem unstable, most of all where that element is among its competing phases.", "r²SCAN can give a metal moments that are too large, or that the real one lacks, and can choose the wrong order."], "values": {"log_moment_slope_with_log_volume": 3.56, "hydrostatic_bulk_modulus_GPa": 189}, "structure": {"cell": {"a": 2.813, "c": 9.968}, "sites": [["Mo", "2a", 0, 0, 0], ["Co", "2a", 0, 0, 0.3374], ["Ga", "2a", 0, 0, 0.691]], "relaxed_in": "r²SCAN", "starting_structure": "a calculated one from the Alexandria database"}, "ground_state": {"method": "r²SCAN", "program": "dft", "energy_above_hull_meV_per_atom": 103, "magnetic_order": "antiferromagnetic"}, "notes_on_the_results": {"notes": ["With 2% less and more volume (steps of 0.02 in ln V), and the shape and atoms relaxed, in the same magnetic order, the pressure changes by +4.00 and −3.57 GPa, which is a bulk modulus of 189 GPa. Each 1% of volume changes a by 0.36% and c by 0.28%.", "The integral of the spin density's size, which is 0.42 μB per atom, changes by −7.09% when squeezed and by +7.14% when stretched, so d ln m/d ln V is 3.56."]}, "run_times": {"this_property": ["r²SCAN relaxation in a fixed cell, 5 runs (6 atoms, 1,176 k-points, spin-polarised): from 17 s (1 step) to 42 s (4 steps) on 16 vCPUs (Intel Xeon), summing to 2.5 min."]}}